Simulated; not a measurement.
{"formula": "Sr2In2O5", "space_group": "Ima2", "property": "lattice thermal conductivity", "of": {"temperature_K": 300}, "method": {"name": "the phonons' Boltzmann equation with three-phonon, four-phonon and isotope scattering, and wave-like tunnelling between branches, on forces from r²SCAN", "program": "The DFT code, phono3py 4.13 and FourPhonon 1.3, with our own scripts for the force constants", "known_error": "In our test of r²SCAN near 300 K on 7 crystals with such strongly damped phonons, it was typically a factor of 1.4 from the measured value, and mostly too low."}, "notes": ["The conductivity is a mean over directions, for the perfect lattice as it is at 0 K, whether or not that survives to this temperature.", "The force constants were fitted to the forces in 78 randomly displaced supercells, with Born charges found by perturbation theory with r²SCAN.", "The strongest bonds set the cubic forces' share, which says little of a loosely held atom.", "The carriers' medians are weighted by the heat that each mode carries, and that of the free path needn't be the product of the other two. These medians follow whichever modes still carry the heat, so more scattering can raise them.", "Branches are counted from the lowest at each wavevector.", "The phonons' mesh has 378 wavevectors, and a listed mode's share of the heat is that of all its equivalent wavevectors together. The modes nearest Γ also stand for the longer waves that the mesh misses, so their shares, and those of the lowest frequencies, depend on the mesh.", "Tunnelling between branches is in the conductivity, and is left out of the shares of the heat and of the medians. Tunnelling isn't calculated again for any figure in grains, with one isotope or without four-phonon scattering.", "The grains' walls are taken to scatter every phonon.", "Wavevectors q are in the reciprocal axes of the conventional cell.", "The remaining notes are on the crystal's structure and ground state.", "The gap of an oxide of Zn, Cd, In or tetravalent Sn in r²SCAN is often half the real one."], "caution": "Some of these results are doubtful; see the notes after them.", "values": {"conductivity_W_per_m_K": 2.5, "conductivity_by_axis_W_per_m_K": {"a": 2.4, "b": 2.5, "c": 2.6}, "isotopically_pure_conductivity_W_per_m_K": 2.5, "conductivity_in_100_nm_grains_W_per_m_K": 1.9, "lattice_thermal_diffusivity_mm2_per_s": 1.1, "isochoric_heat_capacity_MJ_per_m3_K": 2.24, "heat_carriers": {"median_free_path_nm": 28, "median_speed_km_per_s": 2.6, "median_lifetime_ps": 9.4, "percent_of_heat_capacity_that_carries_half_the_heat": 0.49}, "frequency_below_which_heat_is_carried_cm-1": {"50%": 46, "90%": 172}, "percent_of_heat_by_frequency_cm-1": {"0 to 50": 57, "50 to 100": 25, "100 to 150": 6, "150 to 200": 3, "200 to 250": 2, "250 to 300": 1, "300 to 350": 1, "over 350": 4}, "percent_of_heat_by_branch": {"1": 24, "2": 30, "3": 22, "4": 2, "5": 2, "6": 1, "7 to 54": 19}, "modes_that_carry_the_most_heat": [{"branch": 2, "at": "q = (1/3, 1/7, 1/9)", "equivalent_wavevectors": 8, "frequency_cm-1": 35, "speed_km_per_s": 2.7, "lifetime_ps": 20, "percent_of_heat": 3.2}, {"branch": 2, "at": "q = (1/3, 0, 0)", "equivalent_wavevectors": 2, "frequency_cm-1": 21, "speed_km_per_s": 3.0, "lifetime_ps": 51, "percent_of_heat": 3.1}, {"branch": 3, "at": "q = (1/3, 0, 1/9)", "equivalent_wavevectors": 4, "frequency_cm-1": 50, "speed_km_per_s": 5.1, "lifetime_ps": 10, "percent_of_heat": 3.0}, {"branch": 3, "at": "q = (0, 0, 1/9)", "equivalent_wavevectors": 2, "frequency_cm-1": 35, "speed_km_per_s": 5.2, "lifetime_ps": 18, "percent_of_heat": 3.0}, {"branch": 3, "at": "q = (1/3, 0, 0)", "equivalent_wavevectors": 2, "frequency_cm-1": 37, "speed_km_per_s": 5.2, "lifetime_ps": 16, "percent_of_heat": 3.0}, {"branch": 3, "at": "q = (1/3, 1/7, 1/9)", "equivalent_wavevectors": 8, "frequency_cm-1": 66, "speed_km_per_s": 4.8, "lifetime_ps": 5.9, "percent_of_heat": 2.9}, {"branch": 3, "at": "q = (0, 1/7, 0)", "equivalent_wavevectors": 2, "frequency_cm-1": 43, "speed_km_per_s": 4.9, "lifetime_ps": 15, "percent_of_heat": 2.9}, {"branch": 1, "at": "q = (1/3, 0, 0)", "equivalent_wavevectors": 2, "frequency_cm-1": 19, "speed_km_per_s": 2.7, "lifetime_ps": 53, "percent_of_heat": 2.7}], "heat_capacity_weighted_anharmonic_linewidth_percent_of_frequency": 4.0, "cubic_forces_at_classical_thermal_displacements_percent_of_harmonic": 19, "four_phonon_percent_of_heat_carrying_phonons_scattering": 8, "tunnelling_percent_of_conductivity": 19}, "structure": {"cell": {"a": 15.862, "b": 6.066, "c": 5.837}, "sites": [["Sr", "8c", 0.107, 0.025, 0], ["In", "4a", 0, 0, 0.4866], ["In", "4b", 0.25, 0.5634, 0.028], ["O", "4b", 0.25, 0.6178, 0.3858], ["O", "8c", 0.0161, 0.7442, 0.2403], ["O", "8c", 0.1385, 0.0782, 0.4436]], "relaxed_in": "r²SCAN", "starting_structure": "a measured one from the Crystallography Open Database"}, "ground_state": {"method": "r²SCAN", "program": "dft", "energy_above_hull_meV_per_atom": 46, "magnetic_order": "none"}, "notes_on_the_results": {"notes": ["The conductivity would be 8% higher without four-phonon scattering, and unchanged in the relaxation-time approximation.", "Our own correction for the longest sound waves, which phono3py's mesh samples poorly, gives 15% of the conductivity.", "At 300 K its phonons are strongly damped. Heat then also shifts their frequencies, which is left out, and can change the value by a third or more.", "A separate calculation of its harmonic spectrum, by frozen waves, found no imaginary mode at its own wavevectors."]}, "run_times": {"this_property": ["Drawing of randomly displaced supercells: 2 s on 4 vCPUs (AMD EPYC).", "r²SCAN single point, 82 runs: from 7 s (54 atoms, 6 k-points) to 40 s (90 atoms, 6 k-points) on 16 vCPUs, summing to 23 min.", "r²SCAN DFPT permittivity and Born charges with their ground state (18 atoms, 120 k-points, further k-points of its own for the field's response): 5.2 min on 4 vCPUs (Intel Xeon 6975P-C).", "phono3py and FourPhonon, phonon Boltzmann transport with three-phonon scattering and randomly sampled four-phonon processes, after a fit of force constants to given forces (18 atoms, 378 three-phonon q-points): 5.4 min on 16 vCPUs (Intel Xeon).", "Together these used 7.9 vCPU-hours."]}}